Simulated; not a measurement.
{"formula": "K2CuMnSe4", "space_group": "Fddd", "property": "plasma frequency and Fermi velocity", "method": {"name": "r²SCAN+rVV10", "program": "The DFT code and BoltzTraP2 26.3.1", "known_error": "In our tests on 28 metals, its plasma frequencies missed the measured ones by 13% in the median and were mostly too high, most of all in the magnets Fe and FeSn, at 1.7 and 2.6 times the measured."}, "notes": ["BoltzTraP2 interpolated the bands from 706 irreducible k-points. The sums over the Fermi surface are at 300 K, without spin–orbit coupling. The plasma frequency is Drude's, unscreened. All electrons are taken to have one mean free path λ, which isn't calculated. Correlations that make electrons heavier are left out.", "These are the figures of the magnetic order that is given, and can change much with that order.", "The remaining notes are on the crystal's structure and ground state.", "r²SCAN+rVV10 can give a metal moments that are too large, or that the real one lacks, and can choose the wrong order."], "caution": "Some of these results are doubtful; see the notes after them.", "structure": {"origin_choice": 2, "cell": {"a": 5.722, "b": 12.934, "c": 22.575}, "sites": [["K", "16g", 0.125, 0.125, 0.4425], ["Cu", "8a", 0.125, 0.125, 0.125], ["Mn", "8b", 0.125, 0.125, 0.625], ["Se", "32h", 0.1088, 0.2743, 0.9331]], "relaxed_in": "r²SCAN+rVV10", "starting_structure": "a calculated one from the Alexandria database"}, "values": {"plasma_frequency_eV": 0.24, "rms_fermi_velocity_1e5_m_per_s": 1.29, "resistivity_times_mean_free_path_1e-16_ohm_m2": null, "lowest_plasma_frequency_eV": 0.22, "highest_plasma_frequency_eV": 0.28, "resistivity_times_mean_free_path_along_best_axis_1e-16_ohm_m2": 925, "resistivity_times_mean_free_path_along_worst_axis_1e-16_ohm_m2": null, "spin_polarisation_of_current_percent": 100}, "ground_state": {"method": "r²SCAN+rVV10", "program": "dft", "energy_above_hull_meV_per_atom": 62, "magnetic_order": "ferromagnetic", "kind_of_order_is_decided_in_this_method": false}, "notes_on_the_results": {"notes": ["The plasma frequency is 0.28 eV along b, 0.22 along a and 0.22 along c, with a root mean square of 0.24.", "The resistivity times λ is 925 × 10⁻¹⁶ Ω m² along b, 1300 along a and 1500 along c, with a harmonic mean of 1200. A product of over 999 isn't given as a value, since it is only rough, and the k-mesh's noise can make it far too low.", "The mean plasma frequency is 0.24 eV for the majority spin and 0.00 eV for the minority spin, which add in squares. In these sums the two spins have 0.03 and 0.00 states per eV and atom. With one relaxation time, the current's spin polarisation is 100%, in favour of the majority spin.", "In this method it has few carriers, whose number rests on a slight overlap of the bands, so these figures are only rough.", "The remaining notes are on the crystal's structure and ground state.", "The magnetic order is undecided, since the lowest states are too close to rank with confidence.", "The ground state's bands, in r²SCAN+rVV10, touch or overlap only slightly, and that functional can close a real gap."]}, "run_times": {"this_property": ["r²SCAN+rVV10 single point with band energies, 8 runs (16 atoms, 240 k-points, spin-polarised): from 68 s (bands at 48 k-points) to 3.4 min (bands at 320 k-points) on 16 vCPUs (Intel Xeon), summing to 18 min.", "BoltzTraP2, band interpolation and Boltzmann transport, 4 runs (16 atoms): from 2 s (13 bands, 48 irreducible k-points) to 4 s (14 bands, 706 irreducible k-points) on 4 vCPUs (AMD EPYC), summing to 12 s.", "Together these used 4.9 vCPU-hours."]}}